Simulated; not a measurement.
{"formula": "Ag2Mg3I8", "space_group": "C2/m", "property": "Bader charges", "method": {"name": "r²SCAN+rVV10, with Bader's analysis of the density", "program": "our DFT code", "known_error": "In our tests on over 100 crystals, our DFT code's and VASP's mean charges of an element differed by 0.01 e in the median, and by about 0.3 e at most, in perchlorates, where our DFT code's match a calculation with all the electrons."}, "notes": ["Sites are numbered by element in the order of the structure's list, and are given only where an element's atoms differ by 0.05 e or more.", "A Bader charge is not an oxidation state: in a salt it's usually smaller, and in an alloy it also counts how the atoms share the space.", "Our own script averages the atoms' charges, and gives any maximum of the density on a bond between two like atoms of a non-metal or metalloid to those atoms.", "The values leave out spin–orbit coupling.", "The remaining notes are on the crystal's structure and ground state.", "r²SCAN+rVV10 puts Cu's and Ag's filled d levels too high, so such a compound's gap is typically 1 to 2 eV too narrow, and can close.", "With spin–orbit coupling a gap in r²SCAN+rVV10 is usually too narrow, so it needn't be nearer the real one than the gap without."], "values": {"mean_charges_e": {"Ag": 0.31, "Mg": 1.68, "I": -0.71}, "charges_of_unlike_sites_e": {"I1": -0.83, "I2": -0.66, "I3": -0.67}, "mean_basin_volumes_Å3": {"Ag": 23.4, "Mg": 6.7, "I": 46.4}}, "structure": {"cell": {"a": 14.65, "b": 8.618, "c": 7.437, "beta": 110.47}, "sites": [["Ag", "4i", 0.3921, 0, 0.932], ["Mg", "2a", 0, 0, 0], ["Mg", "4h", 0, 0.2481, 0.5], ["I", "4i", 0.1224, 0, 0.7536], ["I", "4i", 0.3741, 0, 0.2859], ["I", "8j", 0.121, 0.2272, 0.2644]], "relaxed_in": "r²SCAN+rVV10", "starting_structure": "a calculated one from the Alexandria database"}, "ground_state": {"method": "r²SCAN+rVV10", "program": "our DFT code", "energy_above_hull_meV_per_atom": 25, "magnetic_order": "none"}, "run_times": {"this_property": ["Our DFT code, r²SCAN+rVV10 single point with Bader charges (13 atoms, 105 k-points): 18 s on 16 vCPUs (AMD EPYC)."]}}